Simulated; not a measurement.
{"formula": "Sc5Rh2Pt", "space_group": "I4/mcm", "property": "electric field gradients and quadrupole couplings", "method": {"name": "r²SCAN", "program": "dft", "known_error": "These runs use's own PAW data, which differ from the ground state's."}, "notes": ["The gradients are for atoms at rest. Vzz is the tensor's principal value of largest size. A coupling is the size of eQVzz/h, for the isotope's tabulated quadrupole moment Q (Stone, IAEA, INDC(NDS)-0833, 2021). A site's number counts its element's sites in the structure's order.", "Spin–orbit coupling is left out, which can move the gradients at and beside Pt. In our tests it moved some heavy elements' by next to nothing, and Bi's in Bi₂Se₃ by over half.", "We haven't compared a gradient at Pt with measurement, so the known error doesn't cover it."], "caution": "Some of these results are doubtful; see the notes after them.", "structure": {"cell": {"a": 6.92, "c": 12.98}, "sites": [["Sc", "4c", 0, 0, 0], ["Sc", "16l", 0.171, 0.671, 0.1447], ["Rh", "8h", 0.3644, 0.8644, 0], ["Pt", "4a", 0, 0, 0.25]], "relaxed_in": "r²SCAN", "starting_structure": "a calculated one from the Alexandria database"}, "values": {"sites": {"Sc1": {"Vzz_1e21_V_per_m2": 3.01, "asymmetry": 0.0, "isotope": "45Sc", "quadrupole_coupling_size_MHz": 16.0, "highest_NQR_line_MHz": 3.44}, "Sc2": {"Vzz_1e21_V_per_m2": 1.86, "asymmetry": 0.43, "isotope": "45Sc", "quadrupole_coupling_size_MHz": 9.91, "highest_NQR_line_MHz": 2.08}, "Rh": {"Vzz_1e21_V_per_m2": -8.41, "asymmetry": 0.15}, "Pt": {"Vzz_1e21_V_per_m2": -3.57, "asymmetry": 0.0, "Vzz_axis": "along c (towards a neighbouring Sc)"}}}, "ground_state": {"method": "r²SCAN", "program": "dft", "energy_above_hull_meV_per_atom": 59, "magnetic_order": "none"}, "notes_on_the_results": {"notes": ["By Löwdin's projections in the DFT code, Pt's d orbitals hold 9.03 electrons, and dxy + dx²−y² − (dxz + dyz)/2 − dz² is −0.01, with z along the axis of Vzz. These counts move charge from anions to cations, so they compare only between sites with like neighbours, and to about 0.03 electron. A positive imbalance makes Vzz more positive, but uneven p orbitals, which aren't counted, often outweigh it.", "The gradient at Pt is what is left of large parts that cancel.", "At Sc1, Sc2 and Rh, a coarser mesh of k-points may change the gradient by up to a quarter, or by 0.04 × 10²¹ V/m² where it is small."]}, "run_times": {"this_property": ["r²SCAN single point with electric field gradients (16 atoms, 600 k-points): 64 s on 4 vCPUs (Intel Xeon).", "r²SCAN single point with electric field gradients on a coarser k-mesh as a check (16 atoms, 288 k-points): 96 s on 4 vCPUs (Intel Xeon).", "r²SCAN single point (16 atoms, 288 k-points): 33 s on 4 vCPUs (Intel Xeon).", "Together these used 13 vCPU-minutes."]}}